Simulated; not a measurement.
{"series": "Capture at the (0/-1) level of defects on a site of S in bulk 2H-WS₂", "what_changes": "the atom that is put in", "about": "These values are gathered from the members' own records, and the series may have further members that aren't given here. A pair of members is compared in the methods that have both. The methods disagree on it if two put it in opposite orders, each by more than any stated margin, and it's otherwise too close to tell if one is within that margin. Signs are counted likewise. A percentage is null where the mean size is within the margin. Agreement between methods doesn't show that they're right.", "quantities": [{"quantity": "the level above the valence band, in eV", "methods_and_checks": ["DFT, in supercells of 120 to 224 sites, with the screened hybrid HSE06, r²SCAN with 1/ε∞ of exact exchange (DD-r²SCAN), the middle-range hybrid HISS and plain r²SCAN. Each has its own band edges and its own curves, along the line between the two charges' minima. A small v is a vacancy. HSE06's levels passed their lab check, missing 55 measured ones, mostly in Si, Ge and GaN, by 0.13 eV on average (10% of the gap), while HISS's and r²SCAN's failed it. HSE06's differences within a host missed by 0.14 eV, nearly their own mean size, its only three in oxides were about 0.4 eV too shallow, and no gate oxide or silicon nitride was checked."], "members": [{"member": "v_S", "HSE06": 1.07, "DD-r²SCAN": 1.06}, {"member": "C_S", "HSE06": 0.51, "DD-r²SCAN": 0.49, "HISS": 0.44, "r²SCAN": 0.35}, {"member": "N_S", "HSE06": 0.19, "DD-r²SCAN": 0.24, "HISS": 0.17, "r²SCAN": 0.11}]}, {"quantity": "the mean of the two charges' relaxation energies, in eV", "methods_and_checks": ["DFT, in supercells of 120 to 224 sites, with the screened hybrid HSE06, r²SCAN with 1/ε∞ of exact exchange (DD-r²SCAN), the middle-range hybrid HISS and plain r²SCAN. Each has its own band edges and its own curves, along the line between the two charges' minima. A small v is a vacancy. These missed their lab check: 20 in HSE06, mostly in GaN, were too large by 0.17 eV on average (53% of their mean), as an offset and not a factor, though changes within a host were good to 28%."], "members": [{"member": "v_S", "HSE06": 0.1, "DD-r²SCAN": 0.1, "HISS": 0.11, "r²SCAN": 0.09}, {"member": "C_S", "HSE06": 0.1, "DD-r²SCAN": 0.08, "HISS": 0.12, "r²SCAN": 0.06}, {"member": "N_S", "HSE06": 0.02, "DD-r²SCAN": 0.02, "HISS": 0.02, "r²SCAN": 0.01}], "agreement": {"margin": 0.03, "all methods": {"on_each_member's_sign": {"agree": 2, "disagree": 0, "too_close_to_tell": 1}, "on_each_pair's_order": {"agree": 2, "disagree": 0, "too_close_to_tell": 1}}, "DD-r²SCAN against HSE06": {"on_each_member's_sign": {"agree": 2, "disagree": 0, "too_close_to_tell": 1}, "on_each_pair's_order": {"agree": 2, "disagree": 0, "too_close_to_tell": 1}, "mean_difference": -0.00667, "mean_absolute_difference_as_percent_of_the_mean_size": 9.1, "mean_absolute_difference_in_changes_between_members_as_percent_of_their_mean_size": 25.0}, "HISS against HSE06": {"on_each_member's_sign": {"agree": 2, "disagree": 0, "too_close_to_tell": 1}, "on_each_pair's_order": {"agree": 2, "disagree": 0, "too_close_to_tell": 1}, "mean_difference": 0.01, "mean_absolute_difference_as_percent_of_the_mean_size": 13.6, "mean_absolute_difference_in_changes_between_members_as_percent_of_their_mean_size": 25.0}, "r²SCAN against HSE06": {"on_each_member's_sign": {"agree": 2, "disagree": 0, "too_close_to_tell": 1}, "on_each_pair's_order": {"agree": 2, "disagree": 0, "too_close_to_tell": 1}, "mean_difference": -0.02, "mean_absolute_difference_as_percent_of_the_mean_size": 27.3, "mean_absolute_difference_in_changes_between_members_as_percent_of_their_mean_size": 37.5}}}, {"quantity": "the classical barrier to capturing an electron, in eV, where the level is in the gap and the curves give one under 2.5", "methods_and_checks": ["DFT, in supercells of 120 to 224 sites, with the screened hybrid HSE06, r²SCAN with 1/ε∞ of exact exchange (DD-r²SCAN), the middle-range hybrid HISS and plain r²SCAN. Each has its own band edges and its own curves, along the line between the two charges' minima. A small v is a vacancy. These missed their lab check: half of 16 in HSE06 were 0.12 to 2.3 eV where the measured activation energy is under 0.09, so a high one doesn't show that the real capture is slow."], "members": [{"member": "v_S", "note": "HSE06's, DD-r²SCAN's, HISS's and r²SCAN's rest on an extended curve.", "r²SCAN": 0.03}, {"member": "C_S", "note": "HSE06's, DD-r²SCAN's, HISS's and r²SCAN's rest on an extended curve."}, {"member": "N_S", "note": "HSE06's is over 2.5."}]}, {"quantity": "the classical barrier to capturing a hole, in eV, where the level is in the gap and the curves give one under 2.5", "methods_and_checks": ["DFT, in supercells of 120 to 224 sites, with the screened hybrid HSE06, r²SCAN with 1/ε∞ of exact exchange (DD-r²SCAN), the middle-range hybrid HISS and plain r²SCAN. Each has its own band edges and its own curves, along the line between the two charges' minima. A small v is a vacancy. These missed their lab check: half of 16 in HSE06 were 0.12 to 2.3 eV where the measured activation energy is under 0.09, so a high one doesn't show that the real capture is slow."], "members": [{"member": "v_S", "note": "HSE06's is over 2.5."}, {"member": "C_S", "note": "HSE06's and DD-r²SCAN's rest on an extended curve."}, {"member": "N_S", "note": "HSE06's, HISS's and r²SCAN's rest on an extended curve."}]}]}